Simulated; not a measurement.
{"formula": "Y9Al5S21", "space_group": "R3", "property": "orbital make-up of the electronic states", "method": {"name": "r²SCAN, with Löwdin's projections of the states", "program": "our DFT code", "known_error": "In our tests on 61 crystals, our DFT code and VASP agreed within 0.05 eV on a centre and 1 point on a share nine times in ten, but another choice of orbitals often changes a share by 10 to 60% of itself, and typically moves a centre by 0.1 eV, or by 0.3 for an early metal's d and 0.7 for a metal's p."}, "notes": ["Our DFT code projects the states on free atoms' orbitals, made orthogonal by Löwdin's method, and our own script averages over energy, so counts and shares are approximate.", "A shell's centre is the mean energy of the middle 80% of its filled states, over all its element's atoms, and its marks are the means around their 10% and 90% points. Its count includes its share of the bonds, so a formally empty shell has one too.", "Energies are from the valence-band top, and states are counted down to −17 eV. A shell may have gaps between its marks, so its centre is a mean and needn't be a level. Weight in a distant band can pull a mark far out, and the centre too.", "The shares of the highest filled and the lowest empty state are means over any states that are degenerate with them. Those within 0.3 eV can differ, since a flatter band nearby can outweigh that state.", "The rest of the states lies in shells that aren't named, such as most elements' outer s, or in no orbital, as between the atoms. Most metals' empty p shells aren't projected on, so their neighbours' counts and shares take in part of that weight.", "The d shell of Y is wide enough to take in part of the neighbours' states, so its weight in the filled states can be too high.", "The remaining notes are on the crystal's structure and ground state.", "The gap in r²SCAN is typically 20 to 30% too narrow, by our tests."], "structure": {"cell": {"a": 16.695, "c": 18.307}, "sites": [["Y", "9b", 0.0202, 0.8254, 0], ["Y", "9b", 0.0244, 0.8196, 0.3226], ["Y", "9b", 0.0294, 0.826, 0.6604], ["Y", "9b", 0.1531, 0.4622, 0.4886], ["Y", "9b", 0.1565, 0.466, 0.8291], ["Y", "9b", 0.1611, 0.4689, 0.1654], ["Al", "3a", 0, 0, 0.212], ["Al", "3a", 0, 0, 0.3939], ["Al", "3a", 0, 0, 0.7108], ["Al", "3a", 0, 0, 0.8933], ["Al", "9b", 0.0014, 0.3383, 0.6864], ["Al", "9b", 0.0043, 0.6682, 0.5197], ["S", "9b", 0.0002, 0.3347, 0.8982], ["S", "9b", 0.001, 0.6689, 0.7315], ["S", "9b", 0.0103, 0.4598, 0.4033], ["S", "9b", 0.0105, 0.886, 0.4574], ["S", "9b", 0.0112, 0.8921, 0.7965], ["S", "9b", 0.0129, 0.8847, 0.1438], ["S", "9b", 0.0184, 0.4659, 0.74], ["S", "9b", 0.0238, 0.4625, 0.0708], ["S", "9b", 0.119, 0.0113, 0.2976], ["S", "9b", 0.1235, 0.0086, 0.9571], ["S", "9b", 0.1252, 0.7824, 0.9066], ["S", "9b", 0.1293, 0.0151, 0.6427], ["S", "9b", 0.1292, 0.7723, 0.2376], ["S", "9b", 0.1331, 0.7816, 0.5699]], "relaxed_in": "r²SCAN", "starting_structure": "a calculated one from the Materials Project"}, "values": {"filled_shells": {"Y 4d": {"electrons_per_atom": 1.7, "centre_eV": null, "lower_mark_eV": null, "upper_mark_eV": -0.9}, "Al 3p": {"electrons_per_atom": 1.6, "centre_eV": null, "lower_mark_eV": null, "upper_mark_eV": -1.8}, "S 3p": {"electrons_per_atom": 4.8, "centre_eV": -2.09, "lower_mark_eV": -4.2, "upper_mark_eV": -0.6}}, "shares_within_0.3_eV_of_the_valence_band_top_percent": {"S 3p": 92, "Y 4d": 4, "Al 3p": 1, "the rest": 3}, "shares_within_0.3_eV_of_the_conduction_band_bottom_percent": {"Y 4d": 68, "S 3p": 8, "Al 3p": 3, "the rest": 22}, "shares_of_the_highest_filled_state_percent": {"S 3p": 95, "Y 4d": 2, "Al 3p": 1, "the rest": 2}, "shares_of_the_lowest_empty_state_percent": {"Y 4d": 51, "S 3p": 8, "Al 3p": 4, "the rest": 37}}, "ground_state": {"method": "r²SCAN", "program": "our DFT code", "energy_above_hull_meV_per_atom": 7, "magnetic_order": "none"}, "notes_on_the_results": {"notes": ["Part of Y 4d lies far down, among the s bands, which pull its lower mark down to −11.6 eV, and can pull its centre too, which comes out at −3.37 eV, so neither is given as a value.", "Part of Al 3p lies far down, among the s bands, which pull its lower mark down to −12.3 eV, and can pull its centre too, which comes out at −6.71 eV, so neither is given as a value."]}, "run_times": {"this_property": ["Our DFT code, r²SCAN single point with density of states (70 atoms, 3×3×3 k-mesh, 5×5×5 k-mesh for the density of states): 6.9 min on 16 vCPUs (AMD EPYC)."]}}